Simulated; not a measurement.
{"formula": "La2PdN", "space_group": "Cmcm", "property": "electric field gradients and quadrupole couplings", "method": {"name": "r²SCAN", "program": "dft", "known_error": "In our tests on 74 crystals, 83 quadrupole couplings of various elements lay typically 10% from the measured ones, and within 25% four times in five, though small ones can be far off."}, "notes": ["The gradients are for atoms at rest. Vzz is the tensor's principal value of largest size. A coupling is the size of eQVzz/h, for the isotope's tabulated quadrupole moment Q (Stone, IAEA, INDC(NDS)-0833, 2021). A site's number counts its element's sites in the structure's order."], "caution": "Some of these results are doubtful; see the notes after them.", "values": {"sites": {"La1": {"Vzz_1e21_V_per_m2": -15.5, "asymmetry": 0.24, "isotope": "139La", "quadrupole_coupling_size_MHz": 77.2, "highest_NQR_line_MHz": 16.4}, "La2": {"Vzz_1e21_V_per_m2": 1.42, "asymmetry": 0.81, "isotope": "139La", "quadrupole_coupling_size_MHz": 7.07, "highest_NQR_line_MHz": 1.41}, "Pd": {"Vzz_1e21_V_per_m2": null}, "N": {"Vzz_1e21_V_per_m2": -2.55, "asymmetry": 0.04, "Vzz_axis": "along b (towards a neighbouring La)", "isotope": "14N", "quadrupole_coupling_size_MHz": 1.26, "highest_NQR_line_MHz": 0.961}}}, "structure": {"cell": {"a": 3.913, "b": 22.632, "c": 3.962}, "sites": [["La", "4c", 0, 0.0842, 0.25], ["La", "4c", 0, 0.3019, 0.25], ["Pd", "4c", 0, 0.4573, 0.25], ["N", "4c", 0, 0.1946, 0.25]], "relaxed_in": "r²SCAN", "starting_structure": "a calculated one from the Alexandria database"}, "ground_state": {"method": "r²SCAN", "program": "dft", "energy_above_hull_meV_per_atom": 56, "magnetic_order": "none"}, "notes_on_the_results": {"notes": ["In 10²¹ V/m², Vzz comes out as +9.55 (asymmetry 0.99) at Pd. That isn't given as a value, since it's what is left of large parts that cancel, on which our codes have disagreed.", "By Löwdin's projections, N's p orbital along the axis of Vzz holds 1.39 electrons, and the two across it 1.36 each on average. These counts move charge from anions to cations, so they compare only between sites with like neighbours, and to about 0.03 electron. In our tests an imbalance of under 0.2 electron followed the gradient poorly.", "At La1 and La2, a coarser mesh of k-points may change the gradient by up to a quarter, or by 0.04 × 10²¹ V/m² where it is small.", "Where the asymmetry is near 1, Vzz's sign and axis say little."]}, "run_times": {"this_property": ["r²SCAN single point with electric field gradients, 2 runs (8 atoms): 13 s (1,404 k-points) and 20 s (2,520 k-points) on 16 vCPUs (AMD EPYC).", "r²SCAN single point (8 atoms, 560 k-points): 35 s on 4 vCPUs (AMD EPYC).", "Together these used 11 vCPU-minutes."]}}